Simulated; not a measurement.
{"formula": "Sr2AuP", "space_group": "P2_1/m", "property": "orbital make-up of the electronic states", "method": {"name": "r²SCAN+rVV10, with Löwdin's projections of the states", "program": "our DFT code", "known_error": "In our tests on 61 crystals, our DFT code and VASP agreed within 0.05 eV on a centre and 1 point on a share nine times in ten, but another choice of orbitals often changes a share by 10 to 60% of itself, and typically moves a centre by 0.1 eV, or by 0.3 for an early metal's d and 0.7 for a metal's p."}, "notes": ["Our DFT code projects the states on free atoms' orbitals, made orthogonal by Löwdin's method, and our own script averages over energy, so counts and shares are approximate.", "A shell's centre is the mean energy of the middle 80% of its filled states, over all its element's atoms, and its marks are the means around their 10% and 90% points. Its count includes its share of the bonds, so a formally empty shell has one too.", "Energies are from the valence-band top, and states are counted down to −12 eV, or −17 for P 3p. A shell may have gaps between its marks, so its centre is a mean and needn't be a level. Weight in a distant band can pull a mark far out, and the centre too.", "The shares of the highest filled and the lowest empty state are means over any states that are degenerate with them. Those within 0.3 eV can differ, since a flatter band nearby can outweigh that state.", "The rest of the states lies in shells that aren't named, such as most elements' outer s, or in no orbital, as between the atoms. Most metals' empty p shells aren't projected on, so their neighbours' counts and shares take in part of that weight.", "The empty d shell of Sr is projected on for the shares, and not for the counts.", "The d shell of Sr is wide enough to take in part of the neighbours' states, so its weight in the filled states can be too high.", "These states are calculated without spin–orbit coupling, which would split Au 5d."], "caution": "The crystal's structure or ground state is in some doubt; see the notes after the results.", "values": {"filled_shells": {"Au 5d": {"electrons_per_atom": 9.8, "centre_eV": -3.88, "lower_mark_eV": -4.1, "upper_mark_eV": -3.6}, "P 3p": {"electrons_per_atom": 4.8, "centre_eV": -1.21, "lower_mark_eV": -3.4, "upper_mark_eV": -0.4}}, "shares_within_0.3_eV_of_the_valence_band_top_percent": {"P 3p": 53, "Sr 4d": 24, "Au 5d": 2, "the rest": 21}, "shares_within_0.3_eV_of_the_conduction_band_bottom_percent": {"Sr 4d": 71, "P 3p": 5, "Au 5d": 1, "the rest": 23}, "shares_of_the_highest_filled_state_percent": {"P 3p": 69, "Sr 4d": 6, "Au 5d": 1, "the rest": 23}, "shares_of_the_lowest_empty_state_percent": {"Sr 4d": 74, "P 3p": 3, "the rest": 23}}, "structure": {"cell": {"a": 6.126, "b": 4.659, "c": 8.18, "beta": 109.82}, "sites": [["Sr", "2e", 0.2263, 0.25, 0.4338], ["Sr", "2e", 0.2398, 0.25, 0.9323], ["Au", "2e", 0.6841, 0.25, 0.7945], ["P", "2e", 0.6745, 0.25, 0.295]], "relaxed_in": "r²SCAN+rVV10", "starting_structure": "a calculated one from the Alexandria database"}, "ground_state": {"method": "r²SCAN+rVV10", "program": "our DFT code", "energy_above_hull_meV_per_atom": 37, "magnetic_order": "none"}, "notes_on_the_results": {"notes": ["The remaining notes are on the crystal's structure and ground state.", "An estimate puts this formula's other structure higher. It rests on a stored DFT result in our DFT code's r²SCAN, shifted by a fit to the scale of our DFT code's r²SCAN+rVV10. Only the shift depends on a structure that a learned potential relaxed.", "At its size, the gap in r²SCAN+rVV10 is typically 20 to 40% too narrow, by our tests, and can be under half the real one."]}, "run_times": {"this_property": ["Our DFT code, r²SCAN+rVV10 single point with density of states, 2 runs (8 atoms, 120 k-points, 960-point k-mesh for the density of states): 22 to 24 s each on 16 vCPUs (AMD EPYC).", "Of these, the runs added for the analysis of the shells (methods run: r²SCAN+rVV10) used 5.9 vCPU-minutes.", "Of these, the runs added for the analysis of the band edges (methods run: r²SCAN+rVV10) used 6.4 vCPU-minutes.", "A calculation may also rest on runs that weren't added for it."]}}